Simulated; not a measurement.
{"fragment": "SiH3SiHSiH3", "formula": "Si3H7", "covered_by": "I*, 8 in the cell, or 5.2 a nm²", "face": "NbSi₂(10-12)", "about": "Part of a network of reactions for the thermal atomic layer deposition of NbSi2 on itself. The slab was cut from the crystal at rev-vdW-DF2's lattice (a = 4.810, c = 6.607 Å), and is 7.6 Å thick, with its lowest 52% of atoms held and Si outermost. In rev-vdW-DF2 it had the lowest surface energy, by only 1 to 3%, of 24 endings of 6 low-index faces that aren't polar, each in its smallest cell, at chemical potentials midway between those of the film's equilibria with its two neighbouring solids. In rev-vdW-DF2's tests of this slab with Cl, CO and an adatom, a finer k-mesh than the energies' moved an energy of adsorption by up to 0.006 eV (0.5%), a wider cell (where the site was the same) by 0.01 eV (1.0%), and more held layers by 0.03 eV (2.5%), where the percentages are of those energies' mean size.", "method": "Plane-wave PAW DFT in our DFT code. rev-vdW-DF2 made the structures and vibrations, from starts that learned potentials proposed, and r²SCAN+rVV10, optB88-vdW and RPBE are single points on those structures. optB88-vdW is close kin to rev-vdW-DF2, so their agreement shows little. RPBE has no dispersion, so it binds large fragments too weakly, to the slab and to each other. A star marks what is adsorbed. Energies are electronic, with no zero-point energy unless they say so. PET-MAD ran with D3 dispersion. The slab is Nb27Si60, with its lowest 45 atoms held, in a cell of 1.53 nm² by 25 Å, with a dipole correction. Its k-mesh is 2×2 shifted for structures and 3×3 shifted for energies, which are extrapolated from a Gaussian smearing of 0.2 eV. Each energy had a search for lower electronic states. rev-vdW-DF2's also tested for a magnet, and the other methods have spin only where it found one. In a bond or a structure the slab's atoms are marked (s) and the layer's (l), and z is from the slab's highest atom under the layer alone. Atoms count as bonded within 1.22 times the sum of their covalent radii plus 0.1 Å, and hollows of different stacking aren't told apart. Wavenumbers are with the slab held still, so by the reduced mass the stretch of a bond to one of its atoms is too low, by up to about half where that atom is much the lighter. The layer is held still too, so the stretch of a heavy atom's bond to one of its light atoms can be several times too low. The layer's copies are spectators, and whatever the equation names is added to them. Every structure has that same count, which stay whole on the slab but are arranged anew, and its energy is taken against the layer alone, as its own search arranged it, which needn't be the lowest way. What is added can squeeze the spectators into the rest of a small cell, which can cost more than on a wide face at this coverage. Only a metal atom that is added, bare or in a complex, may bond to spectators, and not if one of its ligands is their like. Any other bond to one counts as another species, and so as another step. Whether such a layer would form, or last at a process's temperature, isn't tested here.", "the_layer_alone_in_rev-vdW-DF2": {"copies_by_their_bonds": {"I to 1 Nb and 1 Si": 6, "I to 1 Si": 2}}, "known_errors": ["Against 9 binding energies of H, O and small molecules on Ru, Rh and Ir, derived from measurements, the mean absolute error was 0.33 eV (29% of the mean size) in rev-vdW-DF2, 0.49 (43%) in r²SCAN+rVV10, 0.33 (29%) in optB88-vdW and 0.29 (25%) in RPBE. In rev-vdW-DF2, all of them were too strong. RPBE's error is mostly that of NH₃ and two alkanes, which it binds too weakly or not at all. In rev-vdW-DF2, 7 differences between them of over 0.2 eV (0.61 on average) were 25% off, and 100% had the right sign. So rev-vdW-DF2 missed our pass mark (0.2 eV and 25%, with differences under 50% off and 85% right in sign). Trends between faces are barely tested. No measured case had a halogen, a precursor or a large ligand, or was on Mo or a compound.", "That check is of clean faces. Among spectators only two values were checked, water's binding among O on Ru and CO's barrier to burning among O on Rh (with 0.44 of a layer, against the measured 0.5), and the mean absolute error was 0.18 eV (20% of the mean size) in rev-vdW-DF2, 0.33 (37%) in r²SCAN+rVV10, 0.18 (21%) in optB88-vdW and 0.27 (30%) in RPBE. These are too few for a pass.", "A lower arrangement may exist. A fragment that is no step's reactant has seldom had such a start.", "Of 161 random states and tops on covered faces, a search twice as long from another seed found one lower by over 0.1 eV for 29 (18%), by 1.12 eV at most, and only a higher one for 25. It found one for 1 of the 2 that had none.", "In 14 random cases with no spin in the narrower cells, VASP's r²SCAN+rVV10 gave the saddles' heights over their two ends within 0.008 eV of this program's on average (1.0% of their mean size), and 0.04 eV at worst."], "search": "The learned potential PET-MAD relaxed 118 starts, and then 96 changes to the lowest. Some were set aside, as it bonded to a spectator (22 starts); it broke up (9 starts); a spectator rose out of contact with the slab (2 starts). Another learned potential relaxed the lowest again. DFT relaxed 5 of the proposed structures.", "reaction": "3 SiH4(g) → SiH3SiHSiH3* + 2.5 H2(g)", "its_energy_eV": {"covered": {"rev-vdW-DF2": -0.6, "r²SCAN+rVV10": -0.57, "optB88-vdW": -0.64, "RPBE": 0.79, "range": "1.43 eV, 220% of their mean size (0.07 eV without RPBE)", "signs": "differ, but only by RPBE's"}, "clean": {"rev-vdW-DF2": -1.65, "r²SCAN+rVV10": -1.71, "optB88-vdW": -1.25, "RPBE": -0.55}}, "rise_from_the_clean_face_eV": {"rev-vdW-DF2": 1.05, "r²SCAN+rVV10": 1.14, "optB88-vdW": 0.61, "RPBE": 1.34, "range": "0.73 eV, 71% of their mean size (0.53 eV without RPBE)", "signs": "agree"}, "in_rev-vdW-DF2": {"bonded": "Si to 1 Nb and 1 Si; H to 1 Nb", "bonded_on_the_clean_face": "Si to 1 Nb and 2 Si; H to 1 Nb (×3); Si to 2 Nb and 2 Si", "bonds_to_the_slab_Å": {"Si5–Si(s)": [2.32], "Si5–Nb(s)": [2.9], "H6–Nb(s)": [2.01]}, "own_bonds_Å": {"Si1–H2": 1.49, "Si1–H3": 1.49, "Si1–H4": 1.5, "Si1–Si5": 2.35, "Si5–H6": 1.6, "Si5–Si7": 2.35, "Si7–H8": 1.49, "Si7–H9": 1.5, "Si7–H10": 1.5}, "bader_charge_e": -0.12, "bader_charges_e": {"Si1": 2.04, "Si5": 0.32, "Si7": 2.02}, "work_function_eV": {"the_layer_alone": 4.75, "with_it": 4.85}, "wavenumbers_cm-1": "53 73 85 115 139 156 231 243 316 408 428 441 489 508 531 546 805 835 870 901 915 923 1142 1538 2120 2132 2143 2153 2174 2191", "to_the_nearest_spectators_Å": ["H4–I(l) 2.98", "Si1–I(l) 3.52", "H6–I(l) 3.72"], "structure_Å": "Si1 0.00 0.00 3.04; H2 0.72 0.32 4.30; H3 0.71 -1.03 2.23; H4 -1.35 -0.51 3.42; Si5 -0.48 1.90 1.75; H6 0.88 2.48 1.15; Si7 -1.13 3.42 3.42; H8 -1.99 4.57 3.05; H9 0.13 3.93 4.07; H10 -1.86 2.57 4.41; Nb(s) 0.73 2.35 -0.85; Si(s) -1.64 1.10 -0.09; I(l) -3.63 -1.60 1.83; I(l) 3.41 0.68 2.46; I(l) 2.85 5.56 1.83"}, "doubts": ["Some of these results are doubtful; see the notes after them."], "notes_on_the_results": {"doubts": ["SiH3SiHSiH3*, with the layer, moves an atom of the slab by about 0.81 Å, so it doesn't simply lie on the face as that was cut.", "In rev-vdW-DF2 2 of 5 starts of SiH3SiHSiH3* on the clean face didn't stay as they were. The lowest of those became SiH3SiHSiH2* + H*, 0.54 eV below the given state, which may be short-lived."]}, "run_times": ["a search for a fragment's layers with the learned potential PET-MAD (103 atoms): 1,825 s on 16 vCPUs (AMD EPYC).", "anneals by molecular dynamics, and relaxations with a learned potential, and not DFT (95 atoms): 102 s on one shared H100.", "relaxations with a learned potential, and not DFT, 2 runs (95 to 105 atoms): 1 to 2 s each on one shared H100.", "rev-vdW-DF2 relaxation of a slab in our DFT code, 10 runs (95 to 105 atoms): 97 to 436 s each on 16 vCPUs (AMD EPYC, Intel Xeon).", "rev-vdW-DF2 single point on a slab in our DFT code, with a search for lower electronic states, 3 runs (95 to 105 atoms): 25 to 582 s each on 16 vCPUs (AMD EPYC, Intel Xeon).", "a search for a fragment's poses with the learned potential PET-MAD (97 atoms): 705 s on 16 vCPUs (AMD EPYC).", "a search for a fragment's poses among spectators with the learned potential PET-MAD (105 atoms): 647 s on 16 vCPUs (AMD EPYC).", "r²SCAN+rVV10 single point on a slab in our DFT code, with a search for lower electronic states, 2 runs (95 to 105 atoms): 146 to 170 s each on 16 vCPUs (AMD EPYC).", "optB88-vdW single point on a slab in our DFT code, with a search for lower electronic states, 2 runs (95 to 105 atoms): 76 to 77 s each on 16 vCPUs (AMD EPYC, Intel Xeon).", "RPBE single point on a slab in our DFT code, with a search for lower electronic states, 2 runs (95 to 105 atoms): 46 to 53 s each on 16 vCPUs (AMD EPYC).", "rev-vdW-DF2 force constants of an adsorbate by finite differences in our DFT code, 2 runs (105 atoms): 409 to 1,227 s each on 16 vCPUs (AMD EPYC, Intel Xeon)."]}